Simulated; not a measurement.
{"material": "amorphous Hf₅₁Ta₂₆Al₁₅Zr₈ oxide", "family": "optical oxide films and glasses", "design": {"base": "Hf", "second": "Al", "second_percent": 15, "third": "Zr", "third_percent": 8, "fourth": "Ta", "fourth_percent": 26}, "nominal_atomic_percent": {"Al": 4.91, "Hf": 16.69, "O": 67.27, "Ta": 8.51, "Zr": 2.62}, "method": "One cell of this glass, which learned potentials quenched from the melt and DFT then relaxed. One cell's values scatter about the glass's. Springs kept the hot anions from pairing. So fast a quench leaves more disorder than a real glass has, and the composition may really crystallise or unmix. VASP then calculated the cells in r²SCAN+rVV10 at one k-point, without spin. A cell counts as relaxed if no force is over 0.15 eV/Å. A learned potential proposes how the ions follow a strain or a field, and directions in which it slides are pinned. That can leave one cell's modulus a fifth too high. The moduli are Voigt's averages, an upper bound. Neighbours are counted within 1.32 times the cation's usual distance to its three nearest anions, and their means are over the cations. The mean bond length averages each kind of bond's median. The formation energy is from the elements' crystals and molecules, whose runs had their own cutoff and k-meshes, with no correction. The electrons' responses are plain r²SCAN's. The spectrum is of independent electrons on a finer mesh, with the empty bands raised by HSE06's shift. Tauc's line is fitted where α is 30,000 to 200,000 per cm, and no gap is given where it ends well below the cells' lowest transitions. The index is at 633 nm, from ε∞ in a finite field, with that spectrum's dispersion.", "check_against_measurements": {"summary": "Against measurements on dense films and bulk glasses of oxides and oxynitrides, this method's mean error, and its root-mean-square error in a change, were: density 1% low and 5% (45 cases); Young's modulus 18% low and 21% (29 cases); index 1% high and 3% (34 cases); dielectric constant κ 3% low and 37% (76 cases); Tauc gap 13% low and 23% (31 cases, and 1 with no value). Over amorphous materials of all sorts, they were 1% high and 2% for 50 bond lengths, and 1% high and 13% for 53 coordination numbers. No formation energy or thermal conductivity was compared.", "properties": {"density": {"bar": "met", "least_change_taken_as_resolved": "12%"}, "Young's modulus": {"bar": "missed, with an error in a change of 21% (23% among films), against a bar of 11% and 64% for predicting no change", "least_change_taken_as_resolved": "26%"}, "refractive index": {"bar": "missed, with an error in a change of 4.1% among films, against a bar of 3.5% and 19% for predicting no change", "least_change_taken_as_resolved": "7%"}, "dielectric constant κ": {"bar": "missed, with an error in a change of 37% (45% among films), against a bar of 15% and 90% for predicting no change", "least_change_taken_as_resolved": "57%"}, "Tauc gap": {"bar": "missed, with an error in a change of 23%, against a bar of 9% and 39% for predicting no change", "least_change_taken_as_resolved": "26%"}, "mean bond length": {"bar": "missed, with an error in a change of 2.7% among films, against a bar of 2% and 22% for predicting no change", "least_change_taken_as_resolved": "4%"}, "mean coordination number": {"bar": "missed, with an error in a change of 13% (15% among films), against a bar of 10% and 69% for predicting no change", "least_change_taken_as_resolved": "17%"}}}, "atoms_in_the_cell": {"Al": 5, "Hf": 17, "O": 70, "Ta": 9, "Zr": 3}, "density_g_per_cm3": 7.782, "youngs_modulus_gpa": 139.528, "mean_coordination": 6.088, "mean_bond_length_angstrom": 2.045, "formation_energy_ev_per_atom": -3.469, "static_dielectric_constant": 16.029, "refractive_index": 2.037, "tauc_gap_ev": 5.167, "bulk_modulus_gpa": 122.725, "shear_modulus_gpa": 53.234, "electronic_dielectric_constant": 4.021, "hse06_gap_between_levels_at_gamma_ev": 5.001, "failures": [], "structure_from_the_learned_potential": {"cubic_cell_side_angstrom": 10.999, "positions_angstrom": {"Al": [[2.954, 5.392, 6.493], [8.874, 6.815, 4.399], [2.372, 6.083, 1.347], [0.832, 3.293, 0.965], [3.093, 8.722, 10.867]], "Hf": [[7.156, 0.805, 8.379], [0.157, 9.356, 9.478], [4.023, 10.419, 8.596], [1.275, 5.276, 9.584], [10.464, 0.295, 1.272], [10.207, 7.263, 1.512], [6.489, 2.827, 2.608], [1.432, 1.533, 9.498], [8.13, 9.774, 2.63], [3.129, 8.283, 5.537], [8.882, 1.372, 4.676], [1.507, 9.242, 2.875], [9.215, 6.487, 9.708], [6.783, 6.583, 1.469], [6.084, 10.858, 5.307], [4.439, 6.426, 9.463], [1.218, 10.817, 6.594]], "O": [[2.064, 4.125, 5.488], [5.748, 7.313, 3.122], [1.729, 6.879, 6.122], [4.502, 1.087, 5.13], [3.514, 5.558, 2.537], [2.815, 5.845, 8.238], [1.295, 0.066, 2.006], [7.895, 0.679, 6.504], [6.017, 2.416, 8.379], [3.112, 8.069, 3.568], [10.285, 0.074, 5.7], [9.533, 8.061, 5.583], [8.402, 7.82, 2.959], [6.478, 4.872, 2.562], [6.978, 8.682, 0.972], [6.194, 10.27, 2.997], [5.649, 6.32, 10.987], [4.482, 4.372, 9.708], [5.505, 10.91, 7.324], [7.232, 8.92, 6.737], [9.64, 8.493, 10.642], [10.316, 2.826, 5.327], [3.476, 10.67, 0.01], [8.579, 1.734, 9.453], [7.329, 6.384, 5.28], [8.84, 6.419, 7.644], [0.556, 3.836, 2.696], [9.321, 0.51, 2.976], [2.018, 1.997, 0.472], [10.841, 6.042, 10.962], [10.068, 5.579, 5.28], [8.099, 10.139, 4.701], [1.463, 9.535, 4.864], [0.139, 7.179, 8.838], [2.026, 1.571, 5.949], [4.107, 6.393, 5.549], [6.908, 1.533, 4.181], [9.68, 5.844, 2.953], [8.515, 6.376, 0.635], [3.082, 9.792, 6.87], [4.133, 3.851, 6.717], [8.654, 4.564, 9.729], [2.769, 6.778, 10.72], [0.298, 1.456, 7.783], [8.561, 10.6, 0.706], [2.109, 3.322, 8.568], [4.148, 8.435, 1.224], [8.631, 3.216, 3.485], [8.777, 10.115, 8.502], [10.465, 9.233, 2.251], [0.102, 3.357, 10.174], [3.549, 1.378, 8.999], [4.934, 9.196, 4.967], [10.932, 0.249, 10.308], [2.727, 2.062, 3.159], [6.334, 10.513, 9.745], [1.367, 8.956, 10.93], [10.262, 2.287, 1.13], [0.222, 4.914, 7.709], [1.779, 10.587, 8.683], [4.053, 8.556, 9.352], [4.919, 3.525, 4.056], [7.529, 7.761, 9.341], [10.907, 9.211, 7.319], [1.881, 4.624, 0.488], [4.948, 1.788, 1.673], [5.648, 6.459, 7.814], [1.171, 7.223, 2.104], [3.437, 10.431, 2.793], [7.617, 2.89, 0.913]], "Ta": [[3.288, 0.892, 1.506], [9.028, 3.013, 10.662], [7.183, 7.078, 7.024], [3.383, 2.509, 4.789], [4.777, 8.968, 2.885], [7.721, 9.356, 10.36], [4.269, 3.112, 8.433], [9.092, 9.784, 6.522], [10.179, 4.203, 3.841]], "Zr": [[10.858, 6.831, 6.803], [0.738, 3.171, 6.801], [4.874, 5.554, 3.829]]}}, "structure_relaxed_by_dft": {"cubic_cell_side_angstrom": 10.973, "positions_angstrom": {"Al": [[2.937, 5.391, 6.465], [8.843, 6.785, 4.383], [2.393, 6.054, 1.361], [0.835, 3.291, 0.961], [3.079, 8.699, 10.84]], "Hf": [[7.125, 0.808, 8.352], [0.155, 9.325, 9.458], [4.017, 10.392, 8.594], [1.292, 5.264, 9.56], [10.438, 0.305, 1.277], [10.203, 7.246, 1.496], [6.48, 2.818, 2.613], [1.429, 1.508, 9.485], [8.108, 9.753, 2.614], [3.113, 8.272, 5.525], [8.864, 1.376, 4.666], [1.503, 9.219, 2.864], [9.192, 6.461, 9.679], [6.788, 6.571, 1.48], [6.067, 10.826, 5.294], [4.44, 6.408, 9.453], [1.214, 10.79, 6.571]], "O": [[2.028, 4.128, 5.474], [5.746, 7.3, 3.124], [1.719, 6.857, 6.103], [4.482, 1.08, 5.121], [3.548, 5.552, 2.545], [2.821, 5.83, 8.208], [1.292, 0.078, 2.013], [7.887, 0.673, 6.487], [6.01, 2.436, 8.335], [3.098, 8.053, 3.558], [10.266, 0.083, 5.671], [9.493, 8.046, 5.56], [8.376, 7.796, 2.953], [6.5, 4.862, 2.574], [6.956, 8.666, 0.973], [6.179, 10.251, 3.0], [5.652, 6.305, 10.968], [4.448, 4.354, 9.712], [5.489, 10.889, 7.305], [7.204, 8.909, 6.704], [9.606, 8.462, 10.62], [10.303, 2.815, 5.312], [3.447, 10.639, 10.957], [8.559, 1.715, 9.428], [7.297, 6.352, 5.263], [8.826, 6.407, 7.618], [0.58, 3.836, 2.681], [9.282, 0.52, 2.955], [2.012, 1.997, 0.467], [10.825, 6.018, 10.929], [10.038, 5.567, 5.274], [8.087, 10.127, 4.679], [1.451, 9.516, 4.853], [0.144, 7.181, 8.822], [2.011, 1.572, 5.941], [4.107, 6.389, 5.547], [6.889, 1.527, 4.177], [9.671, 5.834, 2.946], [8.511, 6.352, 0.633], [3.072, 9.775, 6.857], [4.1, 3.825, 6.673], [8.618, 4.549, 9.685], [2.765, 6.758, 10.697], [0.292, 1.438, 7.771], [8.548, 10.573, 0.691], [2.094, 3.317, 8.549], [4.13, 8.416, 1.218], [8.61, 3.216, 3.481], [8.737, 10.091, 8.489], [10.44, 9.215, 2.246], [0.103, 3.347, 10.144], [3.531, 1.377, 8.949], [4.915, 9.168, 4.956], [10.902, 0.242, 10.287], [2.723, 2.063, 3.146], [6.294, 10.496, 9.724], [1.347, 8.925, 10.937], [10.24, 2.294, 1.135], [0.21, 4.92, 7.709], [1.771, 10.538, 8.673], [4.045, 8.522, 9.327], [4.918, 3.503, 4.041], [7.501, 7.738, 9.299], [10.867, 9.199, 7.297], [1.895, 4.608, 0.484], [4.943, 1.771, 1.672], [5.631, 6.42, 7.793], [1.183, 7.187, 2.107], [3.429, 10.411, 2.789], [7.598, 2.868, 0.908]], "Ta": [[3.277, 0.894, 1.509], [9.005, 3.005, 10.63], [7.161, 7.064, 7.012], [3.371, 2.51, 4.791], [4.768, 8.943, 2.882], [7.698, 9.343, 10.327], [4.253, 3.113, 8.408], [9.063, 9.772, 6.495], [10.175, 4.19, 3.834]], "Zr": [[10.824, 6.83, 6.786], [0.722, 3.166, 6.809], [4.912, 5.539, 3.849]]}}, "run_times": ["melt and quench on the learned potential PET-MAD-S 1.6 (with VASP's single points, to correct its pressure), 6 runs (97 to 104 atoms): 4,900 to 7,391 s each on 4 vCPUs (AMD EPYC).", "r²SCAN+rVV10 relaxation in VASP, 6 runs (97 to 104 atoms): 481 to 2,062 s each on 16 vCPUs (AMD EPYC, Intel Xeon).", "r²SCAN response to a field in VASP, 4 runs (97 to 104 atoms): 928 to 2,344 s each on 16 vCPUs (AMD EPYC, Intel Xeon).", "r²SCAN+rVV10 force constants in VASP, 4 runs (97 to 104 atoms): 435 to 1,098 s each on 16 vCPUs (AMD EPYC, Intel Xeon).", "r²SCAN+rVV10 elastic constants in VASP, 6 runs (97 to 104 atoms): 991 to 1,430 s each on 16 vCPUs (AMD EPYC, Intel Xeon).", "HSE06 levels in VASP, 4 runs (97 to 104 atoms): 206 to 369 s each on 16 vCPUs (AMD EPYC, Intel Xeon).", "r²SCAN optical spectrum in VASP, 4 runs (97 to 104 atoms): 589 to 806 s each on 16 vCPUs (AMD EPYC, Intel Xeon)."]}